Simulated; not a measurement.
{"formula": "Na2PtH2F8", "space_group": "C2/m", "property": "relaxed structure and formation energy", "method": {"name": "r²SCAN", "program": "our DFT code", "known_error": "On oxides and halides in our tests, it missed measured formation enthalpies by 0.07 eV per atom and volumes by 1% on average. Its competing phases and elements may have used any of our builds. Put on one zero, their energies agreed within 0.13 meV per atom in nine of ten, but about one magnetic run in fifty ended in another state."}, "notes": ["A learned potential took the relaxation's first steps, and DFT finished it. No distortion of lower symmetry was looked for, except any that an order of spins or orbitals brings, so the crystal may be unstable against one.", "The values with spin–orbit coupling rest on a further run, with no atom moved. All the others leave it out. In our tests on six compounds, our DFT code and VASP differed by 0.01 eV per atom on average in the coupling's effect on the formation energy.", "The hull is built from a list of measured and predicted phases of these elements, in the same method. Most of those were relaxed by a learned potential and then loosely by DFT, which in a few left the potential's cell as it was.", "In our tests the cohesive energies of 22 transition metals missed by 0.4 eV per atom on average, and a compound carries its elements' errors in proportion.", "A label such as F1 counts that element's sites, in the structure's order.", "The formation energy is relative to bcc Na, fcc Pt, H₂ molecules and F₂ molecules.", "Our list of phases has no other structure of this formula, so none was compared.", "In our tests on compounds of Rh, Ir, Pd, Pt or Au with oxygen or a halogen, the gap in r²SCAN was typically 30 to 50% narrower than HSE06's, which may itself be too wide.", "With spin–orbit coupling a gap in r²SCAN is usually too narrow, so it needn't be nearer the real one than the gap without."], "structure": {"cell": {"a": 7.362, "b": 8.111, "c": 5.448, "beta": 114.27}, "sites": [["Na", "4g", 0, 0.268, 0], ["Pt", "2c", 0, 0, 0.5], ["H", "4i", 0.3588, 0, 0.2852], ["F", "4i", 0.1429, 0, 0.2676], ["F", "4i", 0.4712, 0, 0.2399], ["F", "8j", 0.1649, 0.1704, 0.739]], "relaxed_in": "r²SCAN", "before_relaxation": {"source": "a calculated one, made by putting other elements into a structure from the Materials Project or the Crystallography Open Database and relaxing it with the learned potential PET-OMat", "space_group": "C2/m", "cell": {"a": 7.546, "b": 8.297, "c": 5.598, "beta": 113.8}, "sites": [["Na", "4g", 0, 0.2728, 0], ["Pt", "2c", 0, 0, 0.5], ["H", "4i", 0.3492, 0, 0.2839], ["F", "4i", 0.1424, 0, 0.2712], ["F", "4i", 0.46, 0, 0.2358], ["F", "8j", 0.1622, 0.1679, 0.7364]]}}, "values": {"formation_energy_eV_per_atom": -2.113, "energy_above_hull_meV_per_atom": 0, "cohesive_energy_eV_per_atom": 3.62, "band_gap_eV": 3.05, "gap_is_direct": true, "least_direct_gap_eV": 3.05, "density_g_per_cm3": 4.42, "volume_Å3_per_atom": 11.41, "magnetic_order": "none", "formation_energy_with_spin_orbit_eV_per_atom": -2.124, "band_gap_with_spin_orbit_eV": 2.87, "least_direct_gap_with_spin_orbit_eV": 2.87, "dimensions_of_bonding": 3, "is_polar": false, "nearest_neighbours_Å": {"H–F": 0.96, "Pt–F": 1.94, "Na–F": 2.34}, "neighbours": {"Na": "8 F (2 at 2.34, 4 at 2.35 and 2 at 2.59 Å) [NaF₈ square antiprism]", "Pt": "6 F (4 at 1.94 and 2 at 1.95 Å) [PtF₆ octahedron, angles 85 to 95°]", "H": "1 F at 0.96 Å, facing 1 F at 1.55 Å (F–H···F 163°)", "F1": "1 H at 1.55 Å (bonded to another atom), 1 Pt at 1.95 Å and 2 Na at 2.59 Å", "F2": "1 H at 0.96 Å and 2 Na at 2.35 Å (Na–F–Na 106°)", "F3": "1 Pt at 1.94 Å and 2 Na at 2.34 and 2.35 Å"}, "shortest_distances_of_other_pairs_Å": {"Na–Pt": 3.48, "Na–Na": 3.69}, "lowest_mixture_of_other_formulas": [{"formula": "Na2PtF6", "space_group": "P321", "share_of_atoms": 0.692, "formation_energy_eV_per_atom": -2.306, "structure_is_from": "the Materials Project"}, {"formula": "HF", "space_group": "Cmc2_1", "share_of_atoms": 0.308, "formation_energy_eV_per_atom": -1.647, "structure_is_from": "our own calculations"}], "energy_above_that_mixture_meV_per_atom": -10}, "notes_on_the_results": {"notes": ["Through its 8 F, Na shares edges with 4 Na and 2 Pt, and corners with 2 Pt. Through its 6 F, Pt shares edges with 4 Na, and corners with 4 Na.", "The relaxed crystal is itself among the listed phases, one built by analogy with a form of Na₂CrH₂F₈.", "No moments survive from a start with parallel spins.", "The band gap is direct, at the zone-boundary point k = (1, 0, −0.5). Here k is in the reciprocal axes of the conventional cell."]}, "run_times": {"relaxation_and_ground_state": ["The learned potential PET-MAD, first guess at the structure, which DFT may not use (13 atoms): 12 s on 4 vCPUs (Intel Xeon).", "Our DFT code, r²SCAN single point (13 atoms, 60 k-points, spin-polarised): 5 s on 16 vCPUs (AMD EPYC).", "Our DFT code, r²SCAN single point, 2 runs (13 atoms): 4 s (40 k-points) and 50 s (294 k-points) on 4 vCPUs.", "Our DFT code, r²SCAN relaxation (13 atoms, 60 k-points, 6 steps): 15 s on 4 vCPUs (Intel Xeon 6975P-C).", "Our DFT code, r²SCAN single point with band energies, 2 runs (13 atoms, 60 k-points): 7 s (bands at 36 k-points) and 15 s (bands at 127 k-points) on 4 vCPUs (Intel Xeon Platinum 8488C).", "Our DFT code, r²SCAN+SOC single point with band energies, 2 runs (13 atoms, 40 k-points): 16 s (bands at 10 k-points) and 19 s (with a search for the band edges over many further k-points) on 4 vCPUs (Intel Xeon 6975P-C).", "Together these used 11 vCPU-minutes."]}}